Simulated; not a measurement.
{"formula": "K3Tm2BiTe6", "space_group": "C2/m", "property": "refractive index and optical absorption", "method": {"name": "r²SCAN+rVV10 by independent particles, moved to HSE06's gap, without excitons, local fields, phonons or spin–orbit coupling", "program": "Our DFT code (and our DFT code for the ground state's spin–orbit coupling)", "known_error": "We have no test with 4f electrons held in the core, and in our tests on 54 other crystals with direct gaps over 1.2 eV, it missed the refractive index measured below the gap by 3% on average."}, "notes": ["The 4f electrons of Tm are held in the core, so every transition from or to them is missing, and the real crystal can absorb light below these onsets.", "The onsets share the error of HSE06's gap. In our tests on 56 compounds of Tl, Pb or Bi, HSE06 without spin–orbit coupling missed the measured gap by 0.5 eV on average, and was usually too wide.", "Coordinates of k are in the reciprocal axes of the conventional cell.", "The remaining notes are on the crystal's structure and ground state.", "Tm is calculated as trivalent, with its 4f electrons held in the core, so their moment and levels are left out. Its PAW file is pslibrary's, regenerated with an added f projector that was set by agreement with VASP.", "Tm's empty 4f level may really lie below the conduction band, and narrow the gap.", "Without spin–orbit coupling, the gap in r²SCAN+rVV10 of a compound of Pb, Bi or Po can be far wider than the real one, as it is in PbTe and Bi₂Te₃.", "With spin–orbit coupling a gap in r²SCAN+rVV10 is usually too narrow, so it needn't be nearer the real one than the gap without."], "values": {"refractive_index_at_long_wavelengths": 2.69, "electronic_permittivity": 7.27, "refractive_index_at_589_nm": 3.04, "refractive_index_at_589_nm_by_polarisation": {"perpendicular to the ab plane": 2.79, "along b": 3.17, "along a": 3.17}, "birefringence_at_long_wavelengths": 0.225, "birefringence_at_589_nm": 0.376, "abbe_number": 5.4, "onset_of_direct_absorption_at_1_per_μm_eV": 2.99, "onset_above_band_gap_eV": 0.25, "onset_of_direct_absorption_at_10_per_μm_eV": 3.01, "direct_absorption_at_589_nm_per_μm": 0, "efficiency_of_an_ideal_solar_cell_0.5_μm_thick_by_direct_absorption_percent": 4.3}, "structure": {"cell": {"a": 7.725, "b": 13.379, "c": 8.491, "beta": 107.65}, "sites": [["K", "2a", 0, 0, 0], ["K", "4g", 0, 0.3366, 0], ["Tm", "4h", 0, 0.1672, 0.5], ["Bi", "2d", 0, 0.5, 0.5], ["Te", "4i", 0.2285, 0, 0.7091], ["Te", "8j", 0.2408, 0.3295, 0.7106]], "relaxed_in": "r²SCAN+rVV10", "starting_structure": "a calculated one from the Alexandria database"}, "ground_state": {"method": "r²SCAN+rVV10", "program": "Our DFT code, and our DFT code for spin–orbit coupling", "energy_above_hull_meV_per_atom": 3, "magnetic_order_without_4f_moments": "none"}, "notes_on_the_results": {"notes": ["Every transition is moved up by 0.35 eV, which makes the least direct gap 2.99 eV, as in HSE06. The band gap in HSE06 is 2.75 eV, and without phonons nothing is absorbed between the two.", "The transition across r²SCAN+rVV10's least direct gap, at a point near k = (0.04, 0.33, 0), is allowed: its Kane energy 2|p|²/m is 2.26 eV, as a mean over polarisations.", "The polarisations' onsets lie close together: their spread, from where one reaches 1 per μm to where all do, is 0.08 eV.", "Up to 10 eV, the mean ε₂, smoothed by 0.1 eV, has peaks of 20 at 3.7 eV, 6.9 at 5.6 eV and 6.6 at 6.7 eV.", "The mean indices, the absorption, its onsets and the efficiency are from n and k averaged over the three principal polarisations, whose permittivities are the eigenvalues of the complex tensor. The electronic permittivity is the mean of those eigenvalues in the static limit, and so needn't be the mean index squared.", "Sunlight (AM1.5G) offers 3.6 mA/cm² above the band gap of 2.75 eV, of which a film 500 nm thick on a mirror, with no reflection at its front, absorbs 1.9 by direct transitions. With only the radiative loss of a perfect absorber with that gap, a film's efficiency would be 4.3%.", "Spin–orbit coupling, which is left out, narrows the least direct gap by an estimated 1.05 eV, and may move the onsets by as much. The absorption at 589 nm could then be much stronger. The Abbe number would be lower, with the edge so near to blue light. A solar cell's efficiency could be far from this one. That estimate is from r²SCAN's gaps with and without the coupling, in our DFT code.", "The remaining notes are on the crystal's structure and ground state.", "The earlier builds can't add it with PAW files that hold 4f electrons in the core. The two runs' gaps are 1.54 eV with the coupling and 2.36 eV without it, and the gap that is given adds that change to the ground state's own."]}, "run_times": {"this_property": ["Our DFT code, HSE06 single point with band energies (12 atoms, 3×3×3 k-mesh, bands at 9 k-points): 4.6 min on 16 vCPUs (Intel Xeon).", "Our DFT code, r²SCAN+rVV10 single point with independent-particle optics (12 atoms, 45 k-points, 162 bands, k·p interpolation between the k-points): 4.3 min on 4 vCPUs (Intel Xeon).", "Our DFT code, r²SCAN+rVV10 single point with independent-particle optics (12 atoms, 45 k-points, 1 k-point for the optics, 39 empty bands): 98 s on 4 vCPUs (Intel Xeon).", "Together these used 97 vCPU-minutes."]}}